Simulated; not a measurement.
{"formula": "Sr3Cu2Ag4", "space_group": "C2/m", "property": "plasma frequency and Fermi velocity", "method": {"name": "r²SCAN", "program": "The DFT code and BoltzTraP2 26.3.1", "known_error": "In our tests on 28 metals, its plasma frequencies missed the measured ones by 13% in the median and were mostly too high, most of all in the magnets Fe and FeSn, at 1.7 and 2.6 times the measured."}, "notes": ["BoltzTraP2 interpolated the bands from 2018 irreducible k-points. The sums over the Fermi surface are at 300 K, without spin–orbit coupling. The plasma frequency is Drude's, unscreened. All electrons are taken to have one mean free path λ, which isn't calculated. Correlations that make electrons heavier are left out."], "structure": {"cell": {"a": 11.509, "b": 4.565, "c": 8.985, "beta": 106.36}, "sites": [["Sr", "2a", 0, 0, 0], ["Sr", "4i", 0.3321, 0, 0.3371], ["Cu", "4i", 0.3921, 0, 0.7212], ["Ag", "4i", 0.0558, 0, 0.3811], ["Ag", "4i", 0.2816, 0, 0.9345]], "relaxed_in": "r²SCAN", "starting_structure": "a calculated one from the Alexandria database"}, "values": {"plasma_frequency_eV": 4.9, "rms_fermi_velocity_1e5_m_per_s": 8.17, "resistivity_times_mean_free_path_1e-16_ohm_m2": 17.3, "lowest_plasma_frequency_eV": 3.86, "highest_plasma_frequency_eV": 5.37, "resistivity_times_mean_free_path_along_best_axis_1e-16_ohm_m2": 14.8, "resistivity_times_mean_free_path_along_worst_axis_1e-16_ohm_m2": 25.6}, "ground_state": {"method": "r²SCAN", "program": "dft", "energy_above_hull_meV_per_atom": 46, "magnetic_order": "none"}, "notes_on_the_results": {"notes": ["The plasma frequency is 5.37 eV at 11° from [10−1], 5.31 along b and 3.86 at 3° from [101], with a root mean square of 4.90. On their own k-mesh, these sums have 0.35 states per eV and atom at the Fermi level.", "The resistivity times λ is 14.8 × 10⁻¹⁶ Ω m² at 11° from [10−1], 15.0 along b and 25.6 at 4° from [101], with a harmonic mean of 17.3."]}, "run_times": {"this_property": ["r²SCAN single point with band energies, 8 runs (9 atoms, 240 k-points): from 16 s (bands at 112 k-points) to 36 s (bands at 320 k-points) on 16 vCPUs (AMD EPYC), summing to 3.7 min.", "BoltzTraP2, band interpolation and Boltzmann transport, 4 runs (9 atoms, 5 bands): from 5 s (112 irreducible k-points) to 20 s (2,018 irreducible k-points) on 4 vCPUs (AMD EPYC), summing to 39 s.", "Together these used 62 vCPU-minutes."]}}